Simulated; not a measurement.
{"formula": "Sr6Au3P", "space_group": "P2_1/c", "property": "relaxed structure and formation energy", "method": {"name": "r²SCAN", "program": "dft", "known_error": "On alloys and other crystals with few anions or none in our tests, it missed measured formation enthalpies by 0.05 eV per atom and volumes by 1.5% on average. Its competing phases and elements may have used any of our builds. Put on one zero, their energies agreed within 0.13 meV per atom in nine of ten, but about one magnetic run in fifty ended in another state."}, "notes": ["A learned potential took the relaxation's first steps, and DFT finished it. No distortion of lower symmetry was looked for, except any that an order of spins or orbitals brings, so the crystal may be unstable against one.", "The values with spin–orbit coupling rest on a further run, with no atom moved. All the others leave it out.", "The hull is built from a list of measured and predicted phases of these elements, in the same method. Most of those were relaxed by a learned potential and then loosely by DFT, which in a few left the potential's cell as it was.", "In our tests the cohesive energies of 22 transition metals missed by 0.4 eV per atom on average, and a compound carries its elements' errors in proportion.", "The states at the Fermi level are averaged over about 0.1 eV.", "A label such as Sr1 counts that element's sites, in the structure's order.", "The formation energy is relative to fcc Sr (ferromagnetic in r²SCAN, unlike the real metal; the moments lower that metal by about 8 meV per Sr atom), fcc Au and black P (measured enthalpies usually start from red P or else from white P, which lies higher).", "Our list of phases has no other structure of this formula, so none was compared."], "values": {"formation_energy_eV_per_atom": -0.76, "energy_above_hull_meV_per_atom": 76, "cohesive_energy_eV_per_atom": 3.2, "band_gap_eV": 0.0, "states_at_fermi_level_per_eV_per_atom": 0.55, "unenhanced_sommerfeld_coefficient_mJ_per_K2_per_mol_of_atoms": 1.29, "density_g_per_cm3": 5.38, "volume_Å3_per_atom": 35.44, "magnetic_order": "none", "formation_energy_with_spin_orbit_eV_per_atom": -0.758, "band_gap_with_spin_orbit_eV": 0.0, "states_at_fermi_level_with_spin_orbit_per_eV_per_atom": 0.54, "dimensions_of_bonding": 3, "is_polar": false, "nearest_neighbours_Å": {"Sr–P": 2.96, "Sr–Au": 3.08}, "neighbours": {"Sr1": "1 P at 2.96 Å and 4 Au at 3.09 to 3.82 Å", "Sr2": "1 P at 3.01 Å and 3 Au (1 at 3.08, 1 at 3.32 and 1 at 3.35 Å)", "Sr3": "1 P at 2.99 Å and 3 Au (1 at 3.16, 1 at 3.23 and 1 at 3.28 Å)", "Au1": "6 Sr (2 at 3.08, 2 at 3.09 and 2 at 3.16 Å) [octahedron, angles 86 to 94°]", "Au2": "7 Sr at 3.19 to 3.82 Å", "P": "6 Sr (2 at 2.96, 2 at 2.99 and 2 at 3.01 Å) [PSr₆ octahedron]"}, "lowest_mixture_of_other_formulas": [{"formula": "Sr3Au2", "space_group": "R-3", "share_of_atoms": 0.583, "formation_energy_eV_per_atom": -0.693, "structure_is_from": "the Materials Project"}, {"formula": "Sr5P3", "space_group": "P6_3/mcm", "share_of_atoms": 0.267, "formation_energy_eV_per_atom": -1.198, "structure_is_by_analogy": true}, {"formula": "Sr5Au4", "space_group": "Pnma", "share_of_atoms": 0.15, "formation_energy_eV_per_atom": -0.751, "structure_is_by_analogy": true}], "energy_above_that_mixture_meV_per_atom": 76}, "structure": {"cell": {"a": 7.603, "b": 8.293, "c": 13.391, "beta": 122.93}, "sites": [["Sr", "4e", 0.112, 0.1763, 0.4328], ["Sr", "4e", 0.2573, 0.6885, 0.4242], ["Sr", "4e", 0.4085, 0.0511, 0.2553], ["Au", "2a", 0, 0, 0], ["Au", "4e", 0.1879, 0.1065, 0.7357], ["P", "2d", 0.5, 0, 0.5]], "relaxed_in": "r²SCAN", "before_relaxation": {"source": "a calculated one from the Alexandria database", "space_group": "P2_1/c", "cell": {"a": 7.611, "b": 8.363, "c": 13.442, "beta": 123.03}, "sites": [["Sr", "4e", 0.1107, 0.1752, 0.4326], ["Sr", "4e", 0.2623, 0.6884, 0.4259], ["Sr", "4e", 0.4095, 0.0491, 0.2557], ["Au", "2a", 0, 0, 0], ["Au", "4e", 0.1894, 0.1087, 0.7386], ["P", "2d", 0.5, 0, 0.5]]}}, "notes_on_the_results": {"notes": ["No lower state came from starting with parallel spins."]}, "run_times": {"relaxation_and_ground_state": ["The learned potential PET-MAD, first guess at the structure, which DFT may not use (20 atoms): 14 s on 4 vCPUs (AMD EPYC).", "r²SCAN single point, 4 runs (20 atoms): from 18 s (60 k-points, light settings) to 38 s (18 k-points, spin-polarised) on 16 vCPUs (Intel Xeon), summing to 2.0 min.", "r²SCAN relaxation, 2 runs (20 atoms): 39 s (60 k-points, 5 steps) and 46 s (126 k-points, 2 steps) on 16 vCPUs (Intel Xeon).", "r²SCAN single point with band energies (20 atoms, 72 k-points, bands at 115 k-points): 73 s on 16 vCPUs (Intel Xeon).", "r²SCAN single point with density of states (20 atoms, 36 k-points, 288-point k-mesh for the density of states): 42 s on 16 vCPUs (Intel Xeon).", "r²SCAN+SOC single point with density of states (20 atoms, 36 k-points, 288-point k-mesh for the density of states): 29 min on 16 vCPUs (Intel Xeon).", "Together these used 9.2 vCPU-hours."]}}